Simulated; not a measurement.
{"formula": "Sc3MnZn2", "space_group": "P4/mmm", "property": "relaxed structure and formation energy", "method": {"name": "r²SCAN", "program": "dft", "known_error": "On magnetic metals in our tests, it missed measured formation enthalpies by 0.08 eV per atom and volumes by 2% on average. Its competing phases and elements may have used any of our builds. Put on one zero, their energies agreed within 0.13 meV per atom in nine of ten, but about one magnetic run in fifty ended in another state."}, "notes": ["A learned potential took the relaxation's first steps, and DFT finished it. No distortion of lower symmetry was looked for, except any that an order of spins or orbitals brings, so the crystal may be unstable against one.", "The hull is built from a list of measured and predicted phases of these elements, in the same method. Most of those were relaxed by a learned potential and then loosely by DFT, which in a few left the potential's cell as it was.", "In our tests the cohesive energies of 22 transition metals missed by 0.4 eV per atom on average, and a compound carries its elements' errors in proportion.", "The states at the Fermi level are averaged over about 0.1 eV.", "A label such as Sc1 counts that element's sites, in the structure's order.", "The formation energy is relative to hcp Sc (ferromagnetic in r²SCAN, unlike the real metal; the moments lower that metal by about 40 meV per Sc atom), antiferromagnetic δ-Mn (lower in r²SCAN than its usual form) and hcp Zn.", "Our list of phases has no other structure of this formula, so none was compared.", "r²SCAN can give a metal moments that are too large, or that the real one lacks, and can choose the wrong order."], "caution": "Some of these results are doubtful; see the notes after them.", "structure": {"cell": {"a": 3.354, "c": 10.027}, "sites": [["Sc", "1a", 0, 0, 0], ["Sc", "2g", 0, 0, 0.3316], ["Mn", "1d", 0.5, 0.5, 0.5], ["Zn", "2h", 0.5, 0.5, 0.1663]], "relaxed_in": "r²SCAN", "before_relaxation": {"source": "a calculated one from the Alexandria database", "space_group": "P4/mmm", "cell": {"a": 3.282, "c": 10.261}, "sites": [["Sc", "1a", 0, 0, 0], ["Sc", "2g", 0, 0, 0.3419], ["Mn", "1d", 0.5, 0.5, 0.5], ["Zn", "2h", 0.5, 0.5, 0.169]]}}, "values": {"formation_energy_eV_per_atom": -0.282, "energy_above_hull_meV_per_atom": 30, "cohesive_energy_eV_per_atom": 3.32, "band_gap_eV": 0.0, "states_at_fermi_level_per_eV_per_atom": 0.98, "unenhanced_sommerfeld_coefficient_mJ_per_K2_per_mol_of_atoms": 2.32, "density_g_per_cm3": 4.72, "volume_Å3_per_atom": 18.8, "magnetic_order": "antiferromagnetic", "kind_of_order_is_decided_in_this_method": false, "net_moment_μB_per_formula_unit": 0.0, "dimensions_of_bonding": 3, "is_polar": false, "nearest_neighbours_Å": {"Sc–Zn": 2.89, "Sc–Mn": 2.91}, "neighbours": {"Sc1": "8 Zn at 2.90 Å and 6 Sc (2 at 3.33 and 4 at 3.35 Å)", "Sc2": "4 Zn at 2.89 Å, 4 Mn at 2.91 Å and 6 Sc (1 at 3.33, 4 at 3.35 and 1 at 3.38 Å)", "Mn": "8 Sc at 2.91 Å, 2 Zn at 3.35 Å and 4 Mn at 3.35 Å", "Zn": "8 Sc (4 at 2.89 and 4 at 2.90 Å), 5 Zn (1 at 3.34 and 4 at 3.35 Å) and 1 Mn at 3.35 Å"}, "lowest_mixture_of_other_formulas": [{"formula": "ScZn", "space_group": "Pm-3m", "share_of_atoms": 0.5, "formation_energy_eV_per_atom": -0.407, "structure_is_from": "the Materials Project"}, {"formula": "ScMn2", "space_group": "Fd-3m", "share_of_atoms": 0.25, "formation_energy_eV_per_atom": -0.138, "structure_is_by_analogy": true}, {"formula": "Sc2Zn", "space_group": "Pnma", "share_of_atoms": 0.25, "formation_energy_eV_per_atom": -0.295, "structure_is_from": "OQMD"}], "energy_above_that_mixture_meV_per_atom": 30}, "notes_on_the_results": {"notes": ["The magnetic order is undecided, since the lowest states are too close to rank with confidence."]}, "run_times": {"relaxation_and_ground_state": ["The learned potential PET-OMat, first guess at the structure, which DFT may not use (6 atoms): 8 s on 4 vCPUs (AMD EPYC).", "r²SCAN single point, 10 runs (spin-polarised): from 8 s (6 atoms, 100 k-points) to 26 s (12 atoms, 196 k-points, light settings) on 4 vCPUs (AMD EPYC), summing to 2.8 min.", "r²SCAN single point, 7 runs (spin-polarised): from 9 s (12 atoms, 200 k-points, light settings) to 25 s (24 atoms, 108 k-points, light settings) on 16 vCPUs (AMD EPYC), summing to 2.0 min.", "r²SCAN relaxation, 4 runs (spin-polarised): from 12 s (6 atoms, 384 k-points, 6 steps) to 35 s (12 atoms, 396 k-points, 4 steps) on 16 vCPUs (AMD EPYC), summing to 1.9 min.", "r²SCAN single point with band energies (12 atoms, 484 k-points, bands at 120 k-points, spin-polarised): 27 s on 16 vCPUs (AMD EPYC).", "Together these used 81 vCPU-minutes."]}}